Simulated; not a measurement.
{"formula": "MnFeB", "space_group": "Pnma", "property": "magnetic ground state among collinear orders", "method": {"name": "r²SCAN", "program": "dft", "known_error": "On metals of V to Ni other than oxides and halides in our tests, it told rightly whether a magnet has a net moment or is an antiferromagnet in 82 of 96, made strong magnets' net moments 14% too large on average, and gave moments to 13 of 22 that have no magnetic order. Its competing phases and elements may have used any of our builds. Put on one zero, their energies agreed within 0.13 meV per atom in nine of ten, but about one magnetic run in fifty ended in another state."}, "notes": ["The moments are spins alone, and a site's is that within a sphere whose radius is about 0.4 of its atom's shortest bond.", "The polarisation is averaged over about 0.1 eV.", "Moments that are too large can reverse the polarisation's sign, as they do in iron.", "r²SCAN puts the magnetic metals Cr, Fe and Co too low in energy beside many of their compounds, so one that has been made can seem unstable, most of all where that element is among its competing phases.", "In our tests r²SCAN made most magnetic metals' net moments too large, a few by over half. A weak moment can be several times too large, and even a large one may not be real."], "caution": "Some of these results are doubtful; see the notes after them.", "values": {"magnetic_order": "ferromagnetic", "kind_of_order_is_decided_in_this_method": true, "net_moment_μB_per_formula_unit": 4.62, "magnetisation_T": 1.89, "site_moments_μB": {"Mn": 2.83, "Fe": 1.99, "B": -0.24}, "spin_polarisation_at_fermi_level_percent": 37, "list_of_orders": [{"order": "parallel spins", "energy_meV_per_magnetic_atom": 0}, {"order": "spins opposed in all of the Fe–Fe pairs at 2.35 Å, none of the Fe–Mn pairs at 2.50 Å, none at 2.57 Å and all at 2.73 Å (1.4 μB on Fe)", "energy_meV_per_magnetic_atom": 115}, {"order": "spins opposed in none of the Fe–Fe pairs at 2.35 Å, none of the Fe–Mn pairs at 2.50 Å, all at 2.57 Å and all at 2.73 Å", "energy_meV_per_magnetic_atom": 144}, {"order": "Fe opposed to Mn (spins opposed in none of the Fe–Fe pairs at 2.35 Å, all of the Fe–Mn pairs at 2.50 Å, all at 2.57 Å and all at 2.73 Å)", "energy_meV_per_magnetic_atom": 276}]}, "structure": {"cell": {"a": 5.67, "b": 2.96, "c": 6.812}, "sites": [["Mn", "4c", 0.026, 0.25, 0.1699], ["Fe", "4c", 0.1457, 0.25, 0.5577], ["B", "4c", 0.2677, 0.25, 0.8589]], "relaxed_in": "r²SCAN", "starting_structure": "a calculated one from the Open Quantum Materials Database"}, "ground_state": {"method": "r²SCAN", "program": "dft", "energy_above_hull_meV_per_atom": 43}, "notes_on_the_results": {"notes": ["By their coarse meshes of k-points, the list's energies can be several meV off.", "This is the lowest state found from 22 collinear starts. The list's distances and energies, per Mn or Fe atom, are from rougher runs with fewer k-points, on the structure relaxed from parallel spins. With the two compared states relaxed and with the full k-points, the best other state lies 85 meV per Mn or Fe atom higher. The list leaves out further states, from +160 up.", "The best other state, which lay at +115 meV per Mn or Fe atom in the rougher runs, has relaxed into a structure that differs from the ground state's by a strain of up to 3.5%. A start with parallel spins that is relaxed from there reaches no clearly lower form."]}}